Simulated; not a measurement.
{"film": "amorphous In–Ga oxide (In:Ga = 1:2)", "defect": "an oxygen vacancy", "method": "Plane-wave PAW DFT in VASP 6.6.1, with the potentials In_d, Ga_d_GW, Zn, O and H, at 450 eV, in a periodic amorphous cell of about 72 metal atoms, made self-consistent at the one k-point (¼, ¼, ¼). Each run begins with a rough one in PBEsol, which in a charged cell gives a BRMIX warning, as it starts from neutral atoms. Every run is a single point at a structure that r²SCAN relaxed in our DFT code, in a cell that a learned potential had quenched. A defect's structure is a minimum from a search about one site. It needn't be the lowest there, nor its charge the stable one. The cell has one defect for about 100 O, and a uniform background cancels any charge. Its O are matched to the perfect film's by the least movement, which also names any vacant site, and a distance from the defect is from the nearest of that site and its H. r²SCAN and LAK are meta-GGAs, and HSE06 is a screened hybrid. A shift is a core electron's binding energy, as XPS sees it, less its element's mean in the perfect cell. An initial-state shift has no hole, and is that of the depth of r²SCAN's 1s level, for the metals too. A shift with the hole comes from the cost in total energy of taking an electron from one atom's O 1s, In 3d, Ga 2p or Zn 2p shell and out of the cell, while the valence electrons relax, without spin, and the atoms and the other core electrons are held. That cost less the 1s level's depth is set against its mean over eight O, or two atoms of that metal, drawn at random from the perfect cell, and the difference is added to the initial-state shift. A defect's cell is aligned with the perfect one on the levels of the half of the atoms that lie furthest from the defect. The atoms described are any hydroxyl's O, the nearest metal to any H on metal and, where electrons are trapped, the nearby metal or pair of metals whose spheres gain most s electrons in r²SCAN. Beside an H, those must also match the metals that hold the electrons in our DFT code. If that leaves no O or no metal, the most changed one is added, which is that within 4 Å whose 1s level the defect moves most, up or down. In, Ga and Zn count as bonded to O within 2.65, 2.35 and 2.5 Å, and to H within 2.45, 2.2 and 2.25, and H to O within 1.3.", "film's_making": "The film is modelled by 8 cubic, periodic and stoichiometric cells of 180 atoms, with no surface and no hydrogen of their own. A learned potential cooled each from a melt, at 10 K/ps from 1,900 to 700 K, at no pressure. r²SCAN relaxed the cells to zero pressure, though a cube keeps a shear stress of about 1 GPa, and aged them: it put a vacancy (neutral, and +2) or a proton at each O, or a hydride beside each metal atom, relaxed, undid that and relaxed again, and kept any form that was over 0.04 eV lower with no O–O or metal–metal bond. A wider search can still find lower ones. A sputtered or ALD film isn't made so, and its structure may differ.", "known_errors": "An initial-state shift can have the wrong sign beside a defect: in our first 450 or so defects, r²SCAN's hole added 0.4 to 1.0 eV at a hydroxyl, and took 0.3 to 1.0 eV from a metal with trapped electrons, 0.2 ± 0.1 from a hydride's metal and 0.1 ± 0.2 from an O beside a vacancy. Beside a charged defect that was alone, with no free carriers, the shifts would be roughly 0.2 eV higher for each positive charge and lower for each negative one, which can be 100% of them, and that isn't added. The few drawn atoms leave the zero of the shifts with a hole unsure by about 0.04 eV, or 8% of a shift of 0.5 eV. In five defects' cells, a cutoff of 600 eV or four k-points moved r²SCAN's shifts by at most 0.01 eV, or 2% of their mean size. Between gases, such shifts were within about 5% of those of PySCF with all electrons, though each metal had only two or three gases. No larger cell was tried, and no second code has repeated a film.", "lab_check": "Against hydroxyls' measured O 1s shifts in eight crystalline hydroxides and oxyhydroxides, r²SCAN's were 14% (0.16 eV) off on average, mostly too small, which passes our bar of 25%. LAK's and HSE06's were 12% off. In amorphous InGaZnO₄, ZnGa₂O₄ and ZnAl₂O₄, seven separations of O 1s from a metal's line, less the same in that metal's own oxide, were 92% (0.23 eV) off in r²SCAN, which misses that bar, though the sources themselves scatter by 0.1 to 0.3 eV. The shifts of metal–metal bonds in GaSe and InSe had the right sign and were 33% too small, but are too few for a test. No shift at a vacancy or a hydride was checked.", "series": "XPS shifts: oxygen vacancies in amorphous In–Ga oxide (In:Ga = 1:2)", "cell": {"name": "cell 4, site 100", "atoms_with_no_defect": "In24 Ga48 O108", "side_Å": 13.1, "film's_density_g/cm³": 5.82}, "charge": "+2", "metals_about_the_vacant_site_in_the_perfect_film": "In2Ga", "atoms_within_4_Å_of_the_defect_or_described_below,_by_their_numbers_in_this_cell,_xyz_in_Å": "the vacant site: 0.00 0.00 0.00; In 13: 0.77 -1.21 0.65; O 145: -0.05 0.83 1.48; O 102: 1.79 0.32 -0.51; Ga 38: 1.17 0.61 -2.19; In 4: -1.93 1.41 1.05; O 140: -0.48 -1.97 2.23; O 137: -2.98 -0.35 0.75; O 158: 0.40 -2.99 -0.78; Ga 67: 1.29 2.00 2.04; O 153: 1.83 2.92 0.51; O 149: -2.19 -1.60 -2.24; O 84: 1.31 -0.97 -3.11; O 98: 2.43 -2.24 1.22; O 90: -0.04 1.11 -3.43; Ga 39: 3.06 1.88 -0.33; Ga 28: -3.35 -1.44 -0.77; O 177: -2.30 -3.00 -0.17; Ga 65: -1.30 -3.18 -1.79; O 83: -2.78 1.09 -2.54; O 173: 2.33 2.28 -2.23; O 129: 2.32 0.84 3.09; O 164: -2.72 2.87 -0.20; O 111: -0.50 3.51 -1.84", "about_this_form": ["A wider search in r²SCAN has since found a lower form at this site and charge.", "The film doesn't go back once this defect is undone, so its changes include a lasting rearrangement."], "atoms": [{"line": "O 1s of atom 145", "is": "the most changed O within 4 Å", "neighbours_(and_how_many_O_each_metal_has)": "Ga at 1.86 Å (4 O), In at 2.02 Å (4 O), In at 2.34 Å (5 O)", "from_the_defect_Å": 1.7, "in_the_perfect_film": "Ga at 1.77 Å (4 O), In at 2.01 Å (5 O)", "moved_from_there_Å": 1.57, "initial-state_shift_in_r²SCAN_eV": 0.36, "of_which_the_change_from_the_perfect_film_eV": 1.32, "shift_with_the_hole_eV": {"r²SCAN": 0.18, "LAK": 0.18, "HSE06": 0.21}}, {"line": "In 3d of atom 13", "is": "the most changed metal within 4 Å", "neighbours": "O at 2.04, 2.15, 2.17, 2.31 and 2.34 Å; nearest metal Ga at 3.39 Å", "from_the_defect_Å": 1.57, "in_the_perfect_film": "O at 2.07, 2.09, 2.10, 2.15 and 2.39 Å; nearest metal Ga at 3.22 Å", "moved_from_there_Å": 0.9, "initial-state_shift_in_r²SCAN_eV": 0.73, "of_which_the_change_from_the_perfect_film_eV": 0.6, "shift_with_the_hole_eV": {"r²SCAN": 0.58, "LAK": 0.61, "HSE06": 0.64}}], "other_atoms_within_4_Å": {"columns": "the atom (and its neighbours), its distance from the defect in Å, its initial-state shift in r²SCAN, and the change in that from the perfect film, in eV", "rows": ["O 102 (InGa2, was Ga3) 1.89 0.18 0.14", "Ga 38 (4 O) 2.55 0.02 0.29", "In 4 (4 O, was 5 O) 2.61 0.24 0.45", "O 140 (In2Ga) 3.01 0.24 0.17", "O 137 (InGa2) 3.09 0.19 0.49", "O 158 (In3Ga) 3.12 0.25 0.12", "Ga 67 (4 O) 3.13 0.18 0.24", "O 153 (InGa2) 3.48 -0.07 -0.29", "O 149 (InGa2) 3.51 -0.63 0.02", "O 84 (InGa2) 3.51 -0.82 0.04", "O 98 (In2Ga) 3.53 -0.22 -0.09", "O 90 (InGa2) 3.60 -0.75 -0.08", "Ga 39 (5 O) 3.60 0.42 0.31", "Ga 28 (5 O) 3.73 -0.67 -0.07", "O 177 (InGa3, was In2Ga2) 3.79 -0.51 -0.09", "Ga 65 (5 O, was 6 O) 3.88 -0.30 -0.03", "O 83 (In2Ga) 3.92 -0.68 -0.23", "O 173 (InGa3, was In2Ga2) 3.95 1.04 1.25", "O 129 (Ga3) 3.95 0.57 -0.21", "O 164 (In2Ga) 3.96 -0.03 0.21", "O 111 (In2Ga) 4.00 -0.03 0.43"]}, "initial-state_shifts_in_r²SCAN_of_the_cell's_107_O": {"mean_change_from_the_perfect_film_of_the_16_within_4_Å_eV": 0.2, "greatest_eV": {"here": 1.04, "at_the_same_sites_in_the_perfect_film": 0.87}, "number_over_+0.8_eV": {"here": 5, "at_the_same_sites_in_the_perfect_film": 2}}, "rough_addition_to_the_shifts_beside_the_defect_if_it_were_alone,_with_no_background_or_free_carriers,_as_a_point_charge_in_the_film's_calculated_static_permittivity_eV": 0.4, "mean_seconds_for_one_hole_on_16_vCPUs,_with_the_last_two_starting_from_r²SCAN's_orbitals": {"the start in PBEsol": 232, "r²SCAN": 345, "LAK": 409, "HSE06": 2428}, "run_times": ["r²SCAN ground state, with core levels and field gradients, in VASP, 2 runs (179 to 180 atoms): 626 to 738 s each on 16 vCPUs (AMD EPYC).", "single points with a core hole in r²SCAN, then LAK, then HSE06, in VASP, 2 runs (179 atoms): 3,127 to 3,702 s each on 16 vCPUs (AMD EPYC, Intel Xeon).", "LAK ground state, with core levels and field gradients, in VASP (179 atoms): 987 s on 16 vCPUs (Intel Xeon).", "HSE06 ground state, with core levels and field gradients, in VASP (179 atoms): 4,350 s on 16 vCPUs (AMD EPYC)."]}